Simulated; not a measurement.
{"formula": "C16H14Cl2N4OZn", "space_group": "P-1", "property": "effective masses", "method": {"name": "r²SCAN+rVV10 without spin–orbit coupling or phonons, as the bare bands' conductivity masses, averaged over each edge's carriers at 300 K", "program": "The DFT code and BoltzTraP2 26.3.1"}, "notes": ["A carrier's mass is the harmonic mean over directions.", "The distance to the next band is the least at one k-point, among the states within 0.1 eV of the edge.", "A density-of-states mass gives the effective density of states at 300 K, and can lie under the conductivity mass where a band isn't parabolic.", "Values are capped at 50 mₑ. A heavier mass is only rough, and the interpolation's noise can make it far too light.", "Coordinates of k are in the reciprocal axes of the conventional cell.", "The remaining notes are on the crystal's structure and ground state.", "In a crystal of molecules, the gap in r²SCAN+rVV10 was typically 35 to 45% narrower than by G₀W₀ in our tests."], "values": {"electron_mass_mₑ": 4.4, "electron_masses_by_direction_mₑ": {"at 19° from b": 2.2, "at 13° from c": 4.5, "normal to the bc plane": "over 50"}, "electron_density_of_states_mass_mₑ": 4.9, "effective_density_of_conduction_states_at_300_K_per_cm3": 2.7e+20, "conduction_bottom_at": "zone-boundary point k = (0.5, −0.5, 0)", "distance_to_the_next_conduction_band_eV": 0.14, "hole_mass_mₑ": 22, "hole_masses_by_direction_mₑ": {"along a": 8.5, "at 8° from the normal to the ac plane": "over 50", "normal to the ab plane": "over 50"}, "hole_density_of_states_mass_mₑ": 10, "effective_density_of_valence_states_at_300_K_per_cm3": 8.1e+20, "valence_top_at": "zone-boundary point k = (0.5, −0.5, 0)", "distance_to_the_next_valence_band_eV": 0.22}, "structure": {"cell": {"a": 8.149, "b": 8.918, "c": 11.729, "alpha": 96.39, "beta": 96.25, "gamma": 103.82}, "sites": [["Zn", "2i", 0.1792, 0.1468, 0.1441], ["C", "2i", 0.1003, 0.6415, 0.2618], ["C", "2i", 0.1612, 0.5842, 0.3389], ["C", "2i", 0.2351, 0.5156, 0.4321], ["C", "2i", 0.2362, 0.0366, 0.4979], ["C", "2i", 0.2976, 0.1611, 0.5861], ["C", "2i", 0.3109, 0.8678, 0.0548], ["C", "2i", 0.3146, 0.5947, 0.7853], ["C", "2i", 0.3183, 0.031, 0.4001], ["C", "2i", 0.3785, 0.4849, 0.8373], ["C", "2i", 0.4291, 0.0777, 0.8493], ["C", "2i", 0.4439, 0.4602, 0.1523], ["C", "2i", 0.4462, 0.275, 0.5811], ["C", "2i", 0.449, 0.8474, 0.7154], ["C", "2i", 0.4609, 0.1476, 0.3904], ["C", "2i", 0.463, 0.8213, 0.0611], ["C", "2i", 0.4707, 0.7328, 0.5158], ["O", "2i", 0.3232, 0.6299, 0.5291], ["N", "2i", 0.3227, 0.9884, 0.1365], ["N", "2i", 0.4011, 0.3262, 0.1958], ["N", "2i", 0.4496, 0.7056, 0.767], ["N", "2i", 0.4832, 0.0195, 0.1951], ["H", "2i", 0.0461, 0.6918, 0.193], ["H", "2i", 0.1355, 0.4364, 0.4673], ["H", "2i", 0.1239, 0.9455, 0.5037], ["H", "2i", 0.1859, 0.6024, 0.7593], ["H", "2i", 0.1937, 0.8223, -0.0041], ["H", "2i", 0.2302, 0.1702, 0.6603], ["H", "2i", 0.2692, 0.9347, 0.3308], ["H", "2i", 0.3194, 0.4464, 0.4002], ["H", "2i", 0.3059, 0.3807, 0.8648], ["H", "2i", 0.2965, 0.0635, 0.8169], ["H", "2i", 0.3143, 0.8437, 0.6922], ["H", "2i", 0.3446, 0.509, 0.1156], ["H", "2i", 0.4926, 0.7287, 0.0069], ["H", "2i", 0.4959, 0.3677, 0.6529], ["Cl", "2i", 0.0085, 0.8369, 0.7354], ["Cl", "2i", 0.1066, 0.1896, 0.9625]], "relaxed_in": "r²SCAN+rVV10", "starting_structure": "a measured one from the Crystallography Open Database"}, "ground_state": {"method": "r²SCAN+rVV10", "program": "dft", "energy_above_hull_meV_per_atom": 321, "magnetic_order": "none"}, "notes_on_the_results": {"notes": ["Electrons, whose edge lies at the zone-boundary point k = (0.5, −0.5, 0): 2.20 mₑ at 19° from b, 4.47 at 13° from c and 100 normal to the bc plane, with a harmonic mean of 4.35. Their density-of-states mass, with all bands and valleys, is 4.86 mₑ. At the edge's own wavevector, the next band lies 0.29 eV higher. Among the states within 0.1 eV of the edge, that vertical distance falls to about 0.14 eV.", "Holes, whose edge lies at the zone-boundary point k = (0.5, −0.5, 0): 8.53 mₑ along a, 59 at 8° from the normal to the ac plane and 2300 normal to the ab plane, with a harmonic mean of 22.3. Their density-of-states mass, with all bands and valleys, is 10.2 mₑ. At the edge's own wavevector, the next band lies 0.39 eV lower. Among the states within 0.1 eV of the edge, that vertical distance falls to about 0.22 eV."], "on_the_method": {"known_error": "We have no test on crystals of molecules or on bands as narrow as its electrons' and holes', whose masses depend strongly on the functional, and whose real carriers often hop as small polarons."}}, "run_times": {"this_property": ["r²SCAN+rVV10 single point with band energies, 5 runs (76 atoms, 12 k-points): from 34 s (bands at 38 k-points) to 3.4 min (bands at 320 k-points) on 16 vCPUs (Intel Xeon), summing to 8.3 min.", "BoltzTraP2, band interpolation and Boltzmann transport (76 atoms, 5 bands, 375 irreducible k-points): 5 s on 4 vCPUs (AMD EPYC).", "Together these used 2.2 vCPU-hours."]}}